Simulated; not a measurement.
{"formula": "K3La3ZrS8", "space_group": "R-3m", "property": "orbital make-up of the electronic states", "method": {"name": "r²SCAN+rVV10, with Löwdin's projections of the states", "program": "our DFT code", "known_error": "In our tests on 61 crystals, our DFT code and VASP agreed within 0.05 eV on a centre and 1 point on a share nine times in ten, but another choice of orbitals often changes a share by 10 to 60% of itself, and typically moves a centre by 0.1 eV, or by 0.3 for an early metal's d and 0.7 for a metal's p."}, "notes": ["Our DFT code projects the states on free atoms' orbitals, made orthogonal by Löwdin's method, and our own script averages over energy, so counts and shares are approximate.", "A shell's centre is the mean energy of the middle 80% of its filled states, over all its element's atoms, and its marks are the means around their 10% and 90% points. Its count includes its share of the bonds, so a formally empty shell has one too.", "Energies are from the valence-band top, and states are counted down to −12 eV, or −17 for K 3p, La 5d, Zr 4d and S 3p. A shell may have gaps between its marks, so its centre is a mean and needn't be a level. Weight in a distant band can pull a mark far out, and the centre too.", "The shares of the highest filled and the lowest empty state are means over any states that are degenerate with them. Those within 0.3 eV can differ, since a flatter band nearby can outweigh that state.", "The rest of the states lies in shells that aren't named, such as most elements' outer s, or in no orbital, as between the atoms. Most metals' empty p shells aren't projected on, so their neighbours' counts and shares take in part of that weight.", "The d shell of La is wide enough to take in part of the neighbours' states, so its weight in the filled states can be too high.", "The f shell of La is empty in the free atom, so its count is mixed in from other states, and its weight in the filled states depends much on the projection.", "The remaining notes are on the crystal's structure and ground state.", "The gap in r²SCAN+rVV10 is typically 20 to 30% too narrow, by our tests."], "structure": {"cell": {"a": 8.303, "c": 22.014}, "sites": [["K", "9d", 0.5, 0, 0.5], ["La", "9e", 0.5, 0, 0], ["Zr", "3a", 0, 0, 0], ["S", "6c", 0, 0, 0.262], ["S", "18h", 0.1514, 0.8486, 0.0656]], "relaxed_in": "r²SCAN+rVV10", "starting_structure": "a calculated one from the Alexandria database"}, "values": {"filled_shells": {"K 3p": {"electrons_per_atom": 6.0, "centre_eV": -12.44, "lower_mark_eV": -12.6, "upper_mark_eV": -12.2}, "La 5d": {"electrons_per_atom": 1.7, "centre_eV": null, "lower_mark_eV": null, "upper_mark_eV": -0.8}, "La 4f": {"electrons_per_atom": 0.2, "centre_eV": -0.7, "lower_mark_eV": -3.8, "upper_mark_eV": -0.1}, "Zr 4d": {"electrons_per_atom": 2.5, "centre_eV": null, "lower_mark_eV": null, "upper_mark_eV": -1.3}, "S 3p": {"electrons_per_atom": 4.9, "centre_eV": -1.21, "lower_mark_eV": -2.3, "upper_mark_eV": -0.2}}, "shares_within_0.3_eV_of_the_valence_band_top_percent": {"S 3p": 91, "La 4f": 3, "La 5d": 2, "the rest": 3}, "shares_within_0.3_eV_of_the_conduction_band_bottom_percent": {"Zr 4d": 39, "La 5d": 39, "S 3p": 12, "La 4f": 2, "the rest": 8}, "shares_of_the_highest_filled_state_percent": {"S 3p": 92, "La 4f": 6, "the rest": 2}, "shares_of_the_lowest_empty_state_percent": {"La 5d": 44, "Zr 4d": 36, "S 3p": 11, "the rest": 9}}, "ground_state": {"method": "r²SCAN+rVV10", "program": "our DFT code", "energy_above_hull_meV_per_atom": 34, "magnetic_order": "none"}, "notes_on_the_results": {"notes": ["Part of La 5d lies far down, among the s bands, which pull its lower mark down to −10.9 eV, and can pull its centre too, which comes out at −2.69 eV, so neither is given as a value.", "Part of Zr 4d lies far down, among the s bands, which pull its lower mark down to −8.6 eV, and can pull its centre too, which comes out at −2.34 eV, so neither is given as a value.", "The highest energy at which K 3p holds most of the states is −12.31 eV, and the next band begins 0.75 eV above that."]}, "run_times": {"this_property": ["Our DFT code, r²SCAN+rVV10 single point with density of states (15 atoms, 4×4×4 k-mesh, 8×8×8 k-mesh for the density of states): 36 s on 16 vCPUs (Intel Xeon)."]}}